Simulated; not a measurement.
{"fragment": "H2", "formula": "H2", "covered_by": "CH3*, 8 in the cell, or 5.1 a nm²", "face": "PtSi(011)", "about": "Part of a network of reactions for the thermal atomic layer deposition of PtSi on itself. The slab was cut from the crystal at rev-vdW-DF2's lattice (a = 5.657, b = 3.626, c = 5.967 Å), and is 8.2 Å thick, with its lowest 50% of atoms held and Si outermost. In rev-vdW-DF2 it had the lowest surface energy of 37 endings of 9 low-index faces that aren't polar, each in its smallest cell, at chemical potentials midway between those of the film's equilibria with its two neighbouring solids. In rev-vdW-DF2's tests of this slab with Cl, CO and an adatom, a finer k-mesh than the energies' moved an energy of adsorption by up to 0.02 eV (1.4%), and more held layers by 0.11 eV (9.7%), where the percentages are of those energies' mean size.", "method": "Plane-wave PAW DFT in our DFT code. rev-vdW-DF2 made the structures and vibrations, from starts that learned potentials proposed, and r²SCAN+rVV10, optB88-vdW and RPBE are single points on those structures. optB88-vdW is close kin to rev-vdW-DF2, so their agreement shows little. RPBE has no dispersion, so it binds large fragments too weakly, to the slab and to each other. A star marks what is adsorbed. Energies are electronic, with no zero-point energy unless they say so. PET-MAD ran with D3 dispersion. The slab is Pt48Si48, with its lowest 48 atoms held, in a cell of 1.58 nm² by 25 Å, with a dipole correction. Its k-mesh is 2×2 shifted for structures and 2×2 shifted for energies, which are extrapolated from a Gaussian smearing of 0.2 eV. Each energy had a search for lower electronic states. rev-vdW-DF2's also tested for a magnet, and the other methods have spin only where it found one. In a bond or a structure the slab's atoms are marked (s) and the layer's (l), and z is from the slab's highest atom under the layer alone. Atoms count as bonded within 1.22 times the sum of their covalent radii plus 0.1 Å, and hollows of different stacking aren't told apart. Wavenumbers are with the slab held still, so by the reduced mass the stretch of a bond to one of its atoms is too low, by up to about half where that atom is much the lighter. The layer is held still too, so the stretch of a heavy atom's bond to one of its light atoms can be several times too low. The layer's copies are spectators, and whatever the equation names is added to them. Every structure has that same count, which stay whole on the slab but are arranged anew, and its energy is taken against the layer alone, as its own search arranged it, which needn't be the lowest way. What is added can squeeze the spectators into the rest of a small cell, which can cost more than on a wide face at this coverage. Only a metal atom that is added, bare or in a complex, may bond to spectators, and not if one of its ligands is their like. Any other bond to one counts as another species, and so as another step. Whether such a layer would form, or last at a process's temperature, isn't tested here.", "the_layer_alone_in_rev-vdW-DF2": {"copies_by_their_bonds": {"C to 1 Si": 8}}, "known_errors": ["Against 9 binding energies of H, O and small molecules on Ru, Rh and Ir, derived from measurements, the mean absolute error was 0.33 eV (29% of the mean size) in rev-vdW-DF2, 0.49 (43%) in r²SCAN+rVV10, 0.33 (29%) in optB88-vdW and 0.29 (25%) in RPBE. In rev-vdW-DF2, all of them were too strong. RPBE's error is mostly that of NH₃ and two alkanes, which it binds too weakly or not at all. In rev-vdW-DF2, 7 differences between them of over 0.2 eV (0.61 on average) were 25% off, and 100% had the right sign. So rev-vdW-DF2 missed our pass mark (0.2 eV and 25%, with differences under 50% off and 85% right in sign). Trends between faces are barely tested. No measured case had a halogen, a precursor or a large ligand, or was on Mo or a compound.", "That check is of clean faces. Among spectators only two values were checked, water's binding among O on Ru and CO's barrier to burning among O on Rh (with 0.44 of a layer, against the measured 0.5), and the mean absolute error was 0.18 eV (20% of the mean size) in rev-vdW-DF2, 0.33 (37%) in r²SCAN+rVV10, 0.18 (21%) in optB88-vdW and 0.27 (30%) in RPBE. These are too few for a pass.", "A lower arrangement may exist. A fragment that is no step's reactant has seldom had such a start.", "Of 161 random states and tops on covered faces, a search twice as long from another seed found one lower by over 0.1 eV for 29 (18%), by 1.12 eV at most, and only a higher one for 25. It found one for 1 of the 2 that had none.", "In 14 random cases with no spin in the narrower cells, VASP's r²SCAN+rVV10 gave the saddles' heights over their two ends within 0.008 eV of this program's on average (1.0% of their mean size), and 0.04 eV at worst."], "search": "The learned potential PET-MAD relaxed 56 starts, and then 32 changes to the lowest. The starts brought the free molecule down onto the layer or into a hole in it, or took its poses from the clean face, so a lower form may lie behind a barrier. Another learned potential relaxed the lowest again. DFT relaxed 5 of the proposed structures.", "reaction": "H2(g) → H2*", "its_energy_eV": {"covered": {"rev-vdW-DF2": -0.05, "r²SCAN+rVV10": -0.04, "optB88-vdW": -0.07, "RPBE": 0.02, "range": "0.09 eV, of values near zero (0.03 eV without RPBE)", "signs": "too near zero to tell"}, "clean": {"rev-vdW-DF2": -0.05, "r²SCAN+rVV10": -0.05, "optB88-vdW": -0.07, "RPBE": 0.01}}, "rise_from_the_clean_face_eV": {"rev-vdW-DF2": 0.01, "r²SCAN+rVV10": 0.01, "optB88-vdW": 0.01, "RPBE": 0.01, "range": "0.00 eV, of values near zero (0.00 eV without RPBE)", "signs": "too near zero to tell"}, "in_rev-vdW-DF2": {"bonded": "it lies clear of the slab", "bonded_on_the_clean_face": "no bond to the slab", "bonds_to_the_slab_Å": "none, and the nearest contact is 4.18 Å", "own_bonds_Å": {"H1–H2": 0.75}, "bader_charge_e": -0.0, "bader_charges_e": {"H1": -0.0, "H2": 0.0}, "work_function_eV": {"the_layer_alone": 4.02, "with_it": 4.01}, "wavenumbers_cm-1": "58 89 102 145 178 4293", "to_the_nearest_spectators_Å": ["H2–H(l) 2.70", "H2–H(l) 2.84", "H2–H(l) 2.96"], "structure_Å": "H1 0.00 0.00 4.11; H2 -0.15 0.11 3.38; H(l) -2.51 0.49 2.11; H(l) 2.42 -0.52 2.35; H(l) -0.72 -2.54 2.18"}, "doubts": ["Some of these results are doubtful; see the notes after them."], "notes_on_the_results": {"doubts": ["In rev-vdW-DF2 1 of 5 starts of H2* on the clean face didn't stay as they were. The lowest of those left the surface or changed its bonds, 0.01 eV above the given state."]}, "run_times": ["a search for a fragment's layers with the learned potential PET-MAD (176 atoms): 6,573 s on 16 vCPUs (AMD EPYC).", "anneals by molecular dynamics, and relaxations with a learned potential, and not DFT (128 atoms): 120 s on one shared H100.", "relaxations with a learned potential, and not DFT, 2 runs (128 to 130 atoms): 1 to 2 s each on one shared H100.", "rev-vdW-DF2 relaxation of a slab in our DFT code, 8 runs (128 to 130 atoms): 218 to 594 s each on 16 vCPUs (AMD EPYC, Intel Xeon).", "rev-vdW-DF2 single point on a slab in our DFT code, with a search for lower electronic states, 3 runs (128 to 130 atoms): 58 to 592 s each on 16 vCPUs (AMD EPYC, Intel Xeon).", "a search for a fragment's poses with the learned potential PET-MAD (98 atoms): 103 s on 16 vCPUs (AMD EPYC).", "a search for a fragment's poses among spectators with the learned potential PET-MAD (130 atoms): 441 s on 16 vCPUs (Intel Xeon).", "r²SCAN+rVV10 single point on a slab in our DFT code, with a search for lower electronic states, 2 runs (128 to 130 atoms): 200 to 221 s each on 16 vCPUs (AMD EPYC).", "optB88-vdW single point on a slab in our DFT code, with a search for lower electronic states, 2 runs (128 to 130 atoms): 58 to 72 s each on 16 vCPUs (AMD EPYC, Intel Xeon).", "RPBE single point on a slab in our DFT code, with a search for lower electronic states, 2 runs (128 to 130 atoms): 40 to 49 s each on 16 vCPUs (AMD EPYC, Intel Xeon).", "rev-vdW-DF2 force constants of an adsorbate by finite differences in our DFT code (130 atoms): 302 s on 16 vCPUs (AMD EPYC)."]}